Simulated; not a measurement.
{"material": "amorphous Zn₃₄In₃₀Zr₂₅Ga₁₁ oxide", "family": "amorphous oxide semiconductors", "design": {"base": "Zn", "second": "Ga", "second_percent": 11, "third": "Zr", "third_percent": 25, "fourth": "In", "fourth_percent": 30}, "nominal_atomic_percent": {"Ga": 4.48, "In": 12.22, "O": 59.27, "Zn": 13.85, "Zr": 10.18}, "method": "One cell of this glass, which learned potentials quenched from the melt and DFT then relaxed. One cell's values scatter about the glass's. Springs kept the hot anions from pairing. So fast a quench leaves more disorder than a real glass has, and the composition may really crystallise or unmix. VASP then calculated the cells in r²SCAN+rVV10 at one k-point, without spin. A cell counts as relaxed if no force is over 0.15 eV/Å. A learned potential proposes how the ions follow a strain or a field, and directions in which it slides are pinned. That can leave one cell's modulus a fifth too high. The moduli are Voigt's averages, an upper bound. Neighbours are counted within 1.32 times the cation's usual distance to its three nearest anions, and their means are over the cations. The mean bond length averages each kind of bond's median. The formation energy is from the elements' crystals and molecules, whose runs had their own cutoff and k-meshes, with no correction. The electrons' responses are plain r²SCAN's. ε∞ is from our DFT code, by perturbation theory on a 3×3×3 mesh, with the cells as VASP had relaxed them. The ions' part of κ is VASP's, with Born charges from a finite field at one k-point. The spectrum is VASP's, of independent electrons on a 3×3×3 mesh, with the empty bands raised by HSE06's shift. Tauc's line is fitted where α is 30,000 to 200,000 per cm, and no gap is given where it ends well below the cells' lowest transitions. The index is at 633 nm, from our DFT code's ε∞, with that spectrum's dispersion.", "check_against_measurements": {"summary": "Against measurements on dense films and bulk glasses of oxides and oxynitrides, this method's mean error, and its root-mean-square error in a change, were: density 1% low and 5% (45 cases); Young's modulus 18% low and 21% (29 cases); index 1% high and 3% (34 cases); dielectric constant κ 3% low and 37% (76 cases); Tauc gap 13% low and 23% (31 cases, and 1 with no value). Over amorphous materials of all sorts, they were 1% high and 2% for 50 bond lengths, and 1% high and 13% for 53 coordination numbers. No formation energy or thermal conductivity was compared. Those cases had ε∞ from VASP's finite field at one k-point, so the index and κ with our DFT code's ε∞ haven't been compared with measurements.", "properties": {"density": {"bar": "met", "least_change_taken_as_resolved": "12%"}, "Young's modulus": {"bar": "missed, with an error in a change of 21% (23% among films), against a bar of 11% and 64% for predicting no change", "least_change_taken_as_resolved": "26%"}, "refractive index": {"bar": "missed, with an error in a change of 4.1% among films, against a bar of 3.5% and 19% for predicting no change", "least_change_taken_as_resolved": "7%"}, "dielectric constant κ": {"bar": "missed, with an error in a change of 37% (45% among films), against a bar of 15% and 90% for predicting no change", "least_change_taken_as_resolved": "57%"}, "mean bond length": {"bar": "missed, with an error in a change of 2.7% among films, against a bar of 2% and 22% for predicting no change", "least_change_taken_as_resolved": "4%"}, "mean coordination number": {"bar": "missed, with an error in a change of 13% (15% among films), against a bar of 10% and 69% for predicting no change", "least_change_taken_as_resolved": "17%"}}}, "atoms_in_the_cell": {"Ga": 4, "In": 12, "O": 60, "Zn": 14, "Zr": 11}, "density_g_per_cm3": 6.05, "youngs_modulus_gpa": 114.679, "mean_coordination": 5.317, "mean_bond_length_angstrom": 2.085, "formation_energy_ev_per_atom": -2.341, "static_dielectric_constant": 17.117, "refractive_index": 2.126, "bulk_modulus_gpa": 133.298, "shear_modulus_gpa": 42.266, "electronic_dielectric_constant": 4.356, "hse06_gap_between_levels_at_gamma_ev": 3.201, "failures": [], "structure_from_the_learned_potential": {"cubic_cell_side_angstrom": 10.769, "positions_angstrom": {"Ga": [[7.348, 3.777, 6.34], [4.05, 5.116, 1.12], [2.598, 10.542, 7.884], [7.02, 0.189, 2.385]], "In": [[0.698, 9.334, 5.295], [9.024, 2.104, 0.398], [3.412, 0.114, 2.128], [4.928, 1.827, 7.444], [6.217, 6.997, 5.815], [8.627, 8.952, 0.189], [0.696, 10.198, 10.539], [5.729, 2.796, 1.854], [1.689, 2.805, 1.921], [4.443, 4.974, 8.522], [10.52, 10.68, 2.714], [9.423, 2.969, 3.577]], "O": [[1.198, 0.083, 6.551], [1.345, 9.135, 3.285], [7.455, 9.777, 9.32], [1.682, 6.421, 3.084], [3.661, 2.066, 1.102], [5.274, 8.857, 5.983], [9.098, 0.012, 7.001], [1.436, 0.601, 1.445], [10.124, 9.066, 9.504], [6.385, 1.476, 9.032], [2.411, 8.066, 5.685], [9.576, 4.957, 4.237], [0.283, 6.404, 8.621], [10.249, 6.016, 0.918], [5.426, 6.618, 7.73], [0.418, 1.595, 3.959], [4.626, 4.331, 2.732], [2.162, 3.646, 3.963], [4.017, 9.856, 0.495], [5.46, 1.014, 3.044], [10.388, 3.093, 1.665], [8.534, 1.051, 3.13], [4.179, 6.969, 1.233], [9.642, 0.136, 0.743], [3.046, 5.228, 6.808], [6.094, 3.675, 7.696], [3.498, 3.08, 8.622], [3.076, 0.446, 4.095], [7.627, 3.878, 2.265], [3.665, 0.396, 6.471], [9.448, 1.882, 9.057], [4.438, 9.091, 3.191], [1.54, 8.259, 0.416], [0.89, 2.636, 6.687], [8.73, 4.684, 7.205], [6.993, 9.874, 4.045], [1.54, 0.727, 9.153], [6.31, 0.797, 6.042], [5.207, 8.566, 9.461], [2.309, 4.582, 0.856], [10.64, 7.986, 6.617], [4.426, 6.512, 4.553], [6.731, 9.523, 1.204], [9.616, 9.824, 4.51], [2.856, 6.256, 9.415], [8.319, 2.513, 5.411], [0.642, 3.9, 9.386], [7.83, 7.01, 10.396], [6.298, 4.779, 5.166], [8.293, 3.995, 10.291], [9.567, 8.592, 2.065], [5.295, 4.463, 10.627], [0.633, 5.662, 6.028], [8.042, 7.509, 7.292], [8.044, 6.971, 4.781], [6.924, 1.384, 0.784], [2.644, 8.705, 8.345], [7.148, 6.674, 2.251], [3.995, 2.8, 5.673], [4.137, 0.366, 8.978]], "Zn": [[5.735, 8.001, 2.054], [7.475, 5.323, 3.654], [0.007, 1.218, 7.748], [8.389, 8.436, 3.587], [6.61, 3.321, 9.609], [3.085, 1.792, 10.016], [8.046, 0.671, 8.472], [0.782, 5.114, 4.179], [9.609, 3.821, 8.668], [6.875, 7.524, 8.837], [1.854, 3.801, 7.776], [9.332, 8.918, 7.796], [0.474, 7.59, 2.016], [4.467, 8.434, 7.617]], "Zr": [[2.998, 7.756, 3.81], [5.749, 10.514, 10.151], [3.999, 4.509, 4.713], [9.46, 6.285, 6.196], [1.715, 6.848, 7.317], [2.064, 1.782, 5.282], [3.408, 8.079, 10.438], [8.289, 5.587, 0.89], [4.958, 10.522, 4.857], [8.167, 0.455, 5.249], [0.958, 5.602, 10.325]]}}, "structure_relaxed_by_dft": {"cubic_cell_side_angstrom": 10.757, "positions_angstrom": {"Ga": [[7.336, 3.764, 6.333], [4.038, 5.116, 1.13], [2.595, 10.533, 7.877], [7.016, 0.181, 2.39]], "In": [[0.707, 9.317, 5.289], [9.007, 2.091, 0.385], [3.393, 0.115, 2.125], [4.927, 1.83, 7.449], [6.206, 7.0, 5.802], [8.62, 8.927, 0.187], [0.687, 10.193, 10.517], [5.714, 2.785, 1.862], [1.672, 2.8, 1.94], [4.436, 4.97, 8.523], [10.517, 10.673, 2.705], [9.404, 2.982, 3.546]], "O": [[1.2, 0.087, 6.534], [1.363, 9.14, 3.266], [7.446, 9.753, 9.304], [1.688, 6.407, 3.07], [3.661, 2.067, 1.113], [5.269, 8.857, 5.986], [9.098, 0.013, 6.992], [1.431, 0.614, 1.423], [10.121, 9.036, 9.491], [6.374, 1.476, 9.028], [2.41, 8.046, 5.664], [9.561, 4.96, 4.224], [0.278, 6.365, 8.597], [10.249, 6.015, 0.914], [5.409, 6.609, 7.712], [0.44, 1.627, 3.917], [4.626, 4.328, 2.736], [2.181, 3.648, 3.961], [4.024, 9.844, 0.506], [5.458, 1.02, 3.058], [10.367, 3.094, 1.637], [8.537, 1.053, 3.123], [4.141, 6.976, 1.268], [9.622, 0.127, 0.735], [3.039, 5.225, 6.807], [6.085, 3.681, 7.698], [3.498, 3.074, 8.619], [3.067, 0.445, 4.094], [7.612, 3.867, 2.258], [3.666, 0.411, 6.468], [9.427, 1.875, 9.041], [4.447, 9.094, 3.19], [1.536, 8.272, 0.416], [0.872, 2.639, 6.673], [8.725, 4.672, 7.194], [6.993, 9.861, 4.053], [1.531, 0.739, 9.139], [6.309, 0.811, 6.035], [5.203, 8.547, 9.467], [2.297, 4.562, 0.861], [10.631, 7.977, 6.615], [4.421, 6.515, 4.539], [6.731, 9.501, 1.205], [9.622, 9.826, 4.502], [2.857, 6.248, 9.423], [8.319, 2.512, 5.388], [0.645, 3.871, 9.383], [7.824, 6.988, 10.376], [6.273, 4.766, 5.162], [8.287, 3.994, 10.281], [9.557, 8.58, 2.065], [5.288, 4.487, 10.609], [0.637, 5.665, 6.004], [8.029, 7.489, 7.274], [8.033, 6.955, 4.772], [6.902, 1.371, 0.78], [2.635, 8.69, 8.335], [7.128, 6.649, 2.239], [3.989, 2.8, 5.688], [4.132, 0.36, 8.987]], "Zn": [[5.734, 7.987, 2.061], [7.447, 5.312, 3.652], [0.002, 1.211, 7.736], [8.393, 8.425, 3.597], [6.604, 3.322, 9.605], [3.078, 1.795, 10.017], [8.025, 0.665, 8.45], [0.785, 5.099, 4.167], [9.598, 3.82, 8.664], [6.859, 7.492, 8.824], [1.851, 3.794, 7.765], [9.314, 8.907, 7.788], [0.464, 7.564, 2.012], [4.476, 8.432, 7.627]], "Zr": [[2.994, 7.755, 3.774], [5.755, 10.506, 10.155], [4.003, 4.513, 4.721], [9.451, 6.271, 6.188], [1.72, 6.849, 7.305], [2.068, 1.788, 5.283], [3.399, 8.073, 10.435], [8.284, 5.575, 0.893], [4.953, 10.518, 4.855], [8.169, 0.46, 5.246], [0.964, 5.575, 10.311]]}}, "run_times": ["r²SCAN response to a field in our DFT code, 4 runs (98 to 103 atoms): 28 to 31 s each on one H100."]}